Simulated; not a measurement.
{"formula": "InSnF3", "space_group": "Cmc2_1", "property": "Bader charges", "method": {"name": "r²SCAN+rVV10, with Bader's analysis of the density", "program": "our DFT code", "known_error": "In our tests on over 100 crystals, our DFT code's and VASP's mean charges of an element differed by 0.01 e in the median, and by about 0.3 e at most, in perchlorates, where our DFT code's match a calculation with all the electrons."}, "notes": ["A Bader charge is not an oxidation state: in a salt it's usually smaller, and in an alloy it also counts how the atoms share the space.", "Our own script averages the atoms' charges, and gives any maximum of the density on a bond between two like atoms of a non-metal or metalloid to those atoms.", "The values leave out spin–orbit coupling.", "The remaining notes are on the crystal's structure and ground state.", "The gap of a halide in r²SCAN+rVV10 is typically 25 to 35% too narrow, by our tests."], "caution": "The crystal's structure or ground state is in some doubt; see the notes after the results.", "structure": {"cell": {"a": 3.629, "b": 15.592, "c": 6.467}, "sites": [["In", "4a", 0, 0.1536, 0], ["Sn", "4a", 0, 0.413, 0.0034], ["F", "4a", 0, -0.0005, 0.5759], ["F", "4a", 0, 0.1676, 0.6311], ["F", "4a", 0, 0.4224, 0.3292]], "relaxed_in": "r²SCAN+rVV10", "starting_structure": "a calculated one from the Alexandria database"}, "values": {"mean_charges_e": {"In": 0.88, "Sn": 1.56, "F": -0.81}, "mean_basin_volumes_Å3": {"In": 29.1, "Sn": 21.7, "F": 13.6}}, "ground_state": {"method": "r²SCAN+rVV10", "program": "our DFT code", "energy_above_hull_meV_per_atom": 116, "magnetic_order": "none"}, "notes_on_the_results": {"notes": ["The remaining notes are on the crystal's structure and ground state.", "The crystal's relaxation moved far from the starting structure."]}, "run_times": {"this_property": ["Our DFT code, r²SCAN+rVV10 single point with Bader charges (10 atoms, 200 k-points): 30 s on 4 vCPUs (Intel Xeon)."]}}